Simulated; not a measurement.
{"formula": "Rb2Cd3SiAs4", "space_group": "Cm", "property": "relaxed structure and formation energy", "method": {"name": "r²SCAN+rVV10", "program": "dft"}, "notes": ["A learned potential took the relaxation's first steps, and DFT finished it. No distortion of lower symmetry was looked for, except any that an order of spins or orbitals brings, so the crystal may be unstable against one.", "The hull is built from a list of measured and predicted phases of these elements, in the same method. Most of those were relaxed by a learned potential and then loosely by DFT, which in a few left the potential's cell as it was.", "A label such as Rb1 counts that element's sites, in the structure's order.", "Our list of phases has no other structure of this formula, so none was compared."], "caution": "Some of these results are doubtful; see the notes after them.", "values": {"formation_energy_eV_per_atom": -0.355, "energy_above_hull_meV_per_atom": 69, "cohesive_energy_eV_per_atom": 2.63, "band_gap_eV": 0.0, "states_at_fermi_level_per_eV_per_atom": 0.1, "unenhanced_sommerfeld_coefficient_mJ_per_K2_per_mol_of_atoms": 0.24, "density_g_per_cm3": 5.05, "volume_Å3_per_atom": 27.5, "magnetic_order": "none", "dimensions_of_bonding": 3, "is_polar": true, "nearest_neighbours_Å": {"Si–As": 2.39, "Cd–As": 2.57, "Rb–As": 3.34}, "neighbours": {"Rb1": "6 As at 3.35 to 3.63 Å [RbAs₆ octahedron, angles 73 to 109°]", "Rb2": "6 As at 3.34 to 3.68 Å [RbAs₆ octahedron, uneven bonds, angles 72 to 106°]", "Cd1": "4 As (2 at 2.59, 1 at 2.64 and 1 at 2.95 Å) and 2 Cd at 3.12 Å [CdAs₄ tetrahedron, uneven bonds, angles 91 to 114°]", "Cd2": "4 As (1 at 2.57, 2 at 2.62 and 1 at 2.90 Å) and 1 Cd at 3.15 Å [CdAs₄, with angles of 93, 112, 116 and 118°]", "Cd3": "4 As (2 at 2.73, 1 at 2.85 and 1 at 2.93 Å) and 3 Cd (2 at 3.12 and 1 at 3.15 Å) [CdAs₄ tetrahedron, angles 105 to 111°]", "Si": "4 As (1 at 2.39, 1 at 2.40 and 2 at 2.61 Å) [SiAs₄ tetrahedron, angles 107 to 113°]", "As1 and As2": "1 Si at 2.39 to 2.40 Å, 3 Cd at 2.62 to 2.95 Å and 3 Rb at 3.41 to 3.68 Å", "As3": "4 Cd (1 at 2.57, 2 at 2.59 and 1 at 2.85 Å) and 3 Rb (1 at 3.34 and 2 at 3.35 Å)", "As4": "2 Si at 2.61 Å (112° apart), 2 Cd at 2.90 and 2.93 Å and 3 Rb (1 at 3.46 and 2 at 3.61 Å)"}, "shortest_distances_of_other_pairs_Å": {"Cd–Si": 3.28, "Rb–Cd": 3.84}, "lowest_mixture_of_other_formulas": [{"formula": "RbCdSiAs2", "space_group": "P-1", "share_of_atoms": 0.5, "formation_energy_eV_per_atom": -0.435, "structure_is_by_analogy": true}, {"formula": "Rb2Cd5As4", "space_group": "Cmcm", "share_of_atoms": 0.428, "formation_energy_eV_per_atom": -0.402, "structure_is_from": "the Materials Project"}, {"formula": "Rb3As7", "space_group": "P2_1/c", "share_of_atoms": 0.056, "formation_energy_eV_per_atom": -0.455, "structure_is_from": "the Materials Project"}, {"formula": "RbCdAs", "space_group": "P4/nmm", "share_of_atoms": 0.017, "formation_energy_eV_per_atom": -0.542, "structure_is_by_analogy": true}], "energy_above_that_mixture_meV_per_atom": 69}, "structure": {"cell": {"a": 18.304, "b": 4.344, "c": 7.578, "beta": 114.1}, "sites": [["Rb", "2a", 0, 0, 0], ["Rb", "2a", 0.4984, 0, 0.5223], ["Cd", "2a", 0.1795, 0, 0.5102], ["Cd", "2a", 0.68, 0, 0.0461], ["Cd", "2a", 0.7972, 0, 0.4867], ["Si", "2a", 0.3045, 0, 0.9676], ["As", "2a", 0.1617, 0, 0.8389], ["As", "2a", 0.3552, 0, 0.7216], ["As", "2a", 0.6267, 0, 0.312], ["As", "2a", 0.8526, 0, 0.1752]], "relaxed_in": "r²SCAN+rVV10", "before_relaxation": {"source": "a calculated one, made by putting other elements into a structure from the Materials Project or the Crystallography Open Database and relaxing it with the learned potential PET-OMat", "space_group": "Cm", "cell": {"a": 18.699, "b": 4.449, "c": 7.721, "beta": 114.22}, "sites": [["Rb", "2a", 0, 0, 0], ["Rb", "2a", 0.4969, 0, 0.5146], ["Cd", "2a", 0.1776, 0, 0.5086], ["Cd", "2a", 0.683, 0, 0.0473], ["Cd", "2a", 0.7953, 0, 0.4956], ["Si", "2a", 0.3076, 0, 0.973], ["As", "2a", 0.1666, 0, 0.8441], ["As", "2a", 0.3547, 0, 0.7219], ["As", "2a", 0.6269, 0, 0.3091], ["As", "2a", 0.8521, 0, 0.1713]]}}, "notes_on_the_results": {"notes": ["The states at the Fermi level are averaged over about 0.1 eV. Its bands overlap so little that this average may be what gives it most of them, so they and the Sommerfeld coefficient are only rough.", "Through its 4 As, Cd1 shares edges with 2 Cd and 1 Si, and corners with 6 Cd (Cd–As–Cd 106 to 122°). Through its 4 As, Cd2 shares edges with 1 Cd and 2 Si, and corners with 6 Cd (Cd–As–Cd 106 to 122°). Through its 4 As, Cd3 shares edges with 3 Cd, and corners with 2 Cd (Cd–As–Cd 105°) and 4 Si. Through its 4 As, Si shares edges with 3 Cd, and corners with 4 Cd and 2 Si (Si–As–Si 112°). That count leaves out Rb.", "The formation energy is relative to bcc Rb, hcp Cd, diamond Si and grey As.", "No lower state came from starting with parallel spins.", "It has no gap, as the valence and conduction bands overlap, by at least 0.06 eV.", "Its bands, in r²SCAN+rVV10, touch or overlap only slightly, and that functional can close a real gap."], "on_the_method": {"known_error": "On compounds with a large volume per atom in our tests, it missed measured formation enthalpies by 0.06 eV per atom and volumes by 1.7% on average. Its competing phases and elements may have used any of our builds. Put on one zero, their energies agreed within 0.13 meV per atom in nine of ten, but about one magnetic run in fifty ended in another state."}}, "run_times": {"relaxation_and_ground_state": ["The learned potential PET-MAD, first guess at the structure, which DFT may not use (10 atoms): 11 s on 4 vCPUs (AMD EPYC).", "r²SCAN+rVV10 single point, 2 runs (10 atoms): 25 s (135 k-points, light settings) and 35 s (36 k-points, spin-polarised) on 4 vCPUs (Intel Xeon).", "r²SCAN+rVV10 single point, 3 runs (10 atoms): from 15 s (135 k-points, spin-polarised, light settings) to 38 s (405 k-points) on 16 vCPUs (Intel Xeon), summing to 77 s.", "r²SCAN+rVV10 relaxation (10 atoms, 135 k-points, 6 steps): 30 s on 16 vCPUs (Intel Xeon).", "r²SCAN+rVV10 single point with band energies, 3 runs (10 atoms, 200 k-points): from 22 s (bands at 62 k-points) to 37 s (bands at 241 k-points) on 16 vCPUs (Intel Xeon), summing to 85 s.", "Together these used 56 vCPU-minutes."]}}